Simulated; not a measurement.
{"formula": "MgV2O6", "space_group": "C2/m", "property": "infrared spectrum", "method": {"name": "r²SCAN, from the harmonic vibrations at Γ and the Born charges", "program": "dft", "known_error": "In our tests of r²SCAN on 200 measured infrared and Raman lines of 41 crystals, half of the frequencies were within 1.6% and nine in ten within 7%, soft ones worst, but no intensity was compared with a measurement."}, "notes": ["By symmetry, the optical modes are 8Ag + 4Bg, seen in Raman spectra alone; and 4Au + 8Bu, seen in infrared spectra alone.", "The lines are at their harmonic, transverse frequencies. Stability away from Γ wasn't calculated. Only some are described one by one, mostly the strongest. Intensities are areas, averaged over directions and for a mole of the formula as it's written. A relative one has the largest as 100, and is null where symmetry forbids the line. Brackets give the direction of the field that is absorbed. Only the main shares of the kinetic energy are given. A line with no motion named may still stretch bonds.", "The remaining notes are on the crystal's structure and ground state.", "A real form can lie above another if it is made at high pressure or temperature. DFT can also misrank two forms, as r²SCAN puts rutile above anatase, and hcp Co above bcc.", "In our tests on thirteen oxides of pentavalent V, the gap in r²SCAN was from 13% narrower than the measured one to 30% wider, and more often wider."], "caution": "The crystal's structure or ground state is in some doubt; see the notes after the results.", "values": {"infrared_active_lines": 12, "strongest_line_cm-1": 536, "its_intensity_km_per_mol": 4733, "total_intensity_km_per_mol": 10915, "highest_polar_longitudinal_frequency_cm-1": 1014, "lines": [{"frequency_cm-1": 158, "symmetry": "Ag", "relative_intensity": null, "raman_active": true, "kinetic_energy": "V 55%, O 45%"}, {"frequency_cm-1": 212, "symmetry": "Bu (⊥ b)", "relative_intensity": 12, "raman_active": false, "kinetic_energy": "O 69%, Mg 27%"}, {"frequency_cm-1": 228, "symmetry": "Bu (⊥ b)", "relative_intensity": 7, "raman_active": false, "kinetic_energy": "Mg 66%, O 30%"}, {"frequency_cm-1": 295, "symmetry": "Au (∥ b)", "relative_intensity": 12, "raman_active": false, "kinetic_energy": "O 82%, V 18%"}, {"frequency_cm-1": 335, "symmetry": "Au (∥ b)", "relative_intensity": 9, "raman_active": false, "kinetic_energy": "O 83%"}, {"frequency_cm-1": 419, "symmetry": "Bu (⊥ b)", "relative_intensity": 9, "raman_active": false, "kinetic_energy": "O 53%, Mg 45%"}, {"frequency_cm-1": 536, "symmetry": "Au (∥ b)", "relative_intensity": 100, "raman_active": false, "kinetic_energy": "O 84%, V 16%", "motion": "stretches V–O"}, {"frequency_cm-1": 837, "symmetry": "Bu (⊥ b)", "relative_intensity": 44, "raman_active": false, "kinetic_energy": "O 73%, V 27%", "motion": "stretches V–O"}, {"frequency_cm-1": 907, "symmetry": "Bu (⊥ b)", "relative_intensity": 27, "raman_active": false, "kinetic_energy": "O 84%, V 16%", "motion": "stretches V–O"}, {"frequency_cm-1": 962, "symmetry": "Ag", "relative_intensity": null, "raman_active": true, "kinetic_energy": "O 83%, V 17%", "motion": "stretches V–O"}], "all_absorbing_lines_cm-1": [180, 212, 228, 295, 304, 335, 379, 419, 536, 549, 837, 907], "their_relative_intensities": [1, 12, 7, 12, 4, 9, 1, 9, 100, 4, 44, 27]}, "structure": {"cell": {"a": 9.326, "b": 3.44, "c": 6.784, "beta": 111.57}, "sites": [["Mg", "2a", 0, 0, 0], ["V", "4i", 0.1952, 0, 0.6596], ["O", "4i", 0.0417, 0, 0.7267], ["O", "4i", 0.3085, 0, 0.4364], ["O", "4i", 0.3489, 0, 0.8854]], "relaxed_in": "r²SCAN", "starting_structure": "a measured one from the Crystallography Open Database"}, "measured": ["The measured highest Raman-active phonon that isn't an LO mode is 925 cm⁻¹, by Raman spectroscopy, on a powder (Vasić et al., Nanomaterials, 2022).", "A measured frequency includes anharmonicity, which a harmonic one leaves out, and a mode that the measurement doesn't see can lie higher."], "ground_state": {"method": "r²SCAN", "program": "dft", "energy_above_hull_meV_per_atom": 13, "magnetic_order": "none"}, "notes_on_the_results": {"notes": ["The Born charges, as means over directions and each element's atoms, are 2.66 for Mg, 4.82 for V and −2.05 for O.", "The remaining notes are on the crystal's structure and ground state.", "The crystal lies 13 meV per atom above another structure of this formula, one built by analogy with a form of NiV₂O₆, in space group C2/c."]}, "run_times": {"this_property": ["r²SCAN DFPT Γ-point phonons, permittivity and Born charges with their ground state (9 atoms, 108 k-points, 160-point k-mesh for the field's response in a reduced basis): 2.5 min on 16 vCPUs (AMD EPYC)."]}}